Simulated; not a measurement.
{"formula": "CdGa4As4Se", "space_group": "R3m", "property": "point defect", "of": {"defect": "As on Se's site"}, "method": {"name": "DD-RSH-CAM supercell at one k-point, with the atoms held where r²SCAN left them after a search in PBEsol, and corrected for its size", "program": "VASP 6.6.1, with our DFT code for the band gap and the permittivities, and pydefect 0.10.1 for the correction"}, "notes": ["Charges from +1 to −1 were calculated, in a supercell of 70 atoms whose images lie 10.7 Å apart. There, at one mean-value k-point, away from Γ, VASP relaxed eight defect structures with PBEsol, and then, with r²SCAN, the best at each charge that the defect held. A relaxation stops, often at its first step in the second functional, once it is predicted to gain under 4 meV more in the first or 8 meV in the second, and that gain is counted. One that runs out of steps may have up to 50 meV left. The size correction (after Kumagai and Oba) uses a static permittivity of 13.3 to 13.4 by axis.", "Only the nearest neighbours are listed, so longer bonds may be left out."], "caution": "Some of these results are doubtful; see the notes after them.", "values": {"host_band_gap_eV": 1.29, "stable_charges": [0, -1], "transition_levels": [{"charges": "0/-1", "above_valence_band_eV": null, "below_conduction_band_eV": null}]}, "structure": {"cell": {"a": 4.042, "c": 50.452}, "sites": [["Cd", "3a", 0, 0, 0], ["Ga", "3a", 0, 0, 0.1964], ["Ga", "3a", 0, 0, 0.4004], ["Ga", "3a", 0, 0, 0.5941], ["Ga", "3a", 0, 0, 0.7984], ["As", "3a", 0, 0, 0.0513], ["As", "3a", 0, 0, 0.2453], ["As", "3a", 0, 0, 0.4493], ["As", "3a", 0, 0, 0.8473], ["Se", "3a", 0, 0, 0.6422]], "relaxed_in": "r²SCAN", "starting_structure": "a calculated one from the Materials Project"}, "ground_state": {"method": "r²SCAN", "program": "our DFT code", "energy_above_hull_meV_per_atom": 24, "magnetic_order": "none"}, "notes_on_the_results": {"notes": ["VASP then ran DD-RSH-CAM on two of the defect's structures and on the perfect cell, with the atoms held. Those are the states that were stable in r²SCAN or might become so, and the hybrid hasn't tested any other charge. The valence-band top is the perfect cell's highest level, moved by r²SCAN's step from its k-point to the true top, and the gap of 1.3 eV is DD-RSH-CAM's by our DFT code. DD-RSH-CAM's share of exact exchange falls from 100% at short range to 9% at long range, which is the inverse of the crystal's electronic permittivity, and is half way between at 0.4 Å.", "A carrier is widely spread in the hybrid. In so small a cell its exchange with itself and the size correction then make its level too deep, so that isn't settled. In our tests such acceptors came out 0.15 to 0.35 eV deeper than measured.", "As the Fermi level rises through the gap, the defect's charge goes from 0 to −1. (0/−1) isn't settled, and came out 0.32 eV above the valence-band top and 0.97 eV below the conduction-band bottom. No positive state was found to be stable in the gap.", "Counting from the valence-band top, the study from r²SCAN's energies, in HSE06's gap of 1.1 eV, has (0/−1) shallow, about 0.036 eV from the valence-band top by a hydrogen-like model.", "At a charge of −1, it has 1 Ga at 2.36 Å and 3 Cd at 2.54 Å, where Se had 1 Ga at 2.43 Å and 3 Cd at 2.64 Å. At a charge of 0, with one unpaired electron and 32% of the atoms' spin on one As, it has 1 Ga at 2.37 Å and 3 Cd at 2.57 Å, where Se had 1 Ga at 2.43 Å and 3 Cd at 2.64 Å.", "At a charge of 0 a carrier has a wide orbital, which in so small a cell gains up to 0.14 eV too much by exchange with itself, so it may be bound that much less.", "The remaining notes are on the crystal's structure and ground state.", "At its size, the gap in r²SCAN is typically 20 to 40% too narrow, by our tests, and can be under half the real one."], "on_the_method": {"known_error": "This sort of defect wasn't checked systematically, but donors' levels deeper than 0.1 eV were 0.4 eV from measured ones on average, and anion vacancies' 0.2 eV."}}, "run_times": {"this_property": ["Our DFT code, r²SCAN DFPT permittivity and Born charges with their ground state (10 atoms, 196 k-points, further k-points of its own for the field's response): 8.5 min on 4 vCPUs (Intel Xeon 6975P-C).", "Our DFT code, RPA@r²SCAN dielectric matrix at one q-point with its ground state (10 atoms, 4 k-points, 993 empty bands, 150 eV screening cutoff): 18 s on 16 vCPUs (AMD EPYC).", "Our DFT code, DD-RSH-CAM single point (10 atoms, 100 k-points): 74 min on 16 vCPUs (AMD EPYC).", "Our DFT code, DD-RSH-CAM's screened stand-in single point with band energies (10 atoms, 100 k-points, bands at 1 k-point): 87 min on 16 vCPUs (Intel Xeon).", "Our DFT code, r²SCAN single point (10 atoms, 49 k-points): 10 s on 4 vCPUs (AMD EPYC).", "Our DFT code, HSE06 single point with band energies (10 atoms, 100 k-points, bands at 1 k-point): 60 min on 16 vCPUs (AMD EPYC).", "Our DFT code, r²SCAN single point with band energies (10 atoms, 100 k-points, bands at 4 k-points): 12 s on 4 vCPUs (AMD EPYC).", "Our DFT code, r²SCAN DFPT Γ-point phonons, permittivity and Born charges with their ground state (10 atoms, 196 k-points, further k-points of its own for the field's response): 2.5 min on 16 vCPUs (AMD EPYC).", "pydefect, finite-size charge corrections, 8 runs: 2 to 3 s each on 4 vCPUs (AMD EPYC), summing to 18 s.", "Its runs, timed or not, include those on the perfect crystal, and the semilocal search for the defect's structures."]}}